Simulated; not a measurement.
{"formula": "MgHf2Au6", "space_group": "C2/m", "property": "plasma frequency and Fermi velocity", "method": {"name": "r²SCAN", "program": "The DFT code and BoltzTraP2 26.3.1", "known_error": "In our tests on 28 metals, its plasma frequencies missed the measured ones by 13% in the median and were mostly too high, most of all in the magnets Fe and FeSn, at 1.7 and 2.6 times the measured."}, "notes": ["BoltzTraP2 interpolated the bands from 1086 irreducible k-points. The sums over the Fermi surface are at 300 K, without spin–orbit coupling. The plasma frequency is Drude's, unscreened. All electrons are taken to have one mean free path λ, which isn't calculated. Correlations that make electrons heavier are left out."], "structure": {"cell": {"a": 4.962, "b": 15.212, "c": 4.981, "beta": 119.37}, "sites": [["Mg", "2a", 0, 0, 0], ["Hf", "4h", 0, 0.163, 0.5], ["Au", "4i", 0.3282, 0, 0.6703], ["Au", "8j", 0.1672, 0.3332, 0.8312]], "relaxed_in": "r²SCAN", "starting_structure": "a calculated one from the Alexandria database"}, "values": {"plasma_frequency_eV": 3.95, "rms_fermi_velocity_1e5_m_per_s": 6.03, "resistivity_times_mean_free_path_1e-16_ohm_m2": 20.9, "lowest_plasma_frequency_eV": 3.12, "highest_plasma_frequency_eV": 4.68, "resistivity_times_mean_free_path_along_best_axis_1e-16_ohm_m2": 15.4, "resistivity_times_mean_free_path_along_worst_axis_1e-16_ohm_m2": 28.0}, "ground_state": {"method": "r²SCAN", "program": "dft", "energy_above_hull_meV_per_atom": 16, "magnetic_order": "none"}, "notes_on_the_results": {"notes": ["The plasma frequency is 4.68 eV at 6° from a, 3.90 along b and 3.12 at 6° from the normal to the ab plane, with a root mean square of 3.95. On their own k-mesh, these sums have 0.30 states per eV and atom at the Fermi level.", "The resistivity times λ is 15.4 × 10⁻¹⁶ Ω m² at 8° from a, 23.5 along b and 28.0 at 8° from the normal to the ab plane, with a harmonic mean of 20.9."]}, "run_times": {"this_property": ["r²SCAN single point with band energies, 5 runs (9 atoms, 320 k-points): from 14 s (bands at 154 k-points) to 35 s (bands at 1,086 k-points) on 16 vCPUs (AMD EPYC), summing to 2.0 min.", "BoltzTraP2, band interpolation and Boltzmann transport, 3 runs (9 atoms, 4 bands): from 5 s (154 irreducible k-points) to 10 s (1,086 irreducible k-points) on 4 vCPUs (AMD EPYC), summing to 22 s.", "Together these used 33 vCPU-minutes."]}}